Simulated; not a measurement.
{"series": "Selective deposition: Si₃H₈ [trisilane], with no inhibitor, on two surfaces. The first is bare Si(100), with buckled dimers (p(2×2)), and the second is each member in turn", "what_changes": "the second surface", "about": "These values are gathered from the members' own records, and the series may have further members that aren't given here. A pair of members is compared in the methods that have both. The methods disagree on it if two put it in opposite orders, each by more than any stated margin, and it's otherwise too close to tell if one is within that margin. Signs are counted likewise. A percentage is null where the mean size is within the margin. Agreement between methods doesn't show that they're right.", "quantities": [{"quantity": "the precursor's binding energy on the first clean surface less that on the second, in eV, which is negative where the first binds it more strongly", "methods_and_checks": ["Plane-wave PAW DFT, on periodic slabs. Learned potentials quenched any glass and proposed the poses and paths, and r²SCAN+rVV10 refined the lowest, so it gives the structures, bond lengths and charges. The other functionals' energies are single points on those structures, with hybrids only where the slab has a gap. A lower pose or path may exist, and only a few sorts of first reaction were searched. This method's transition states missed our check against measurements: r²SCAN+rVV10 put 18 of 19, mostly of small molecules on silicon and metals, lower against the gas than experiments do, and was off by 0.38 eV on average (76% of their mean size, or 3.7 decades in a rate at 250 °C), and rev-vdW-DF2 by 0.30 eV (59%). A second check judged r²SCAN+rVV10's mean errors by pass marks that we fixed beforehand. Its measurements are mostly of small molecules, and its desorptions mostly of weakly bound ones, near 200 K. The 55 free-energy barriers to desorption from metals were 22% off, mostly too high, which passes, but is no better than guessing one value for all (rev-vdW-DF2 was 30% off, mostly too low, and misses). Without Au and Ag r²SCAN+rVV10's error is 32%, which would miss. The 31 on bare oxides and graphite were 18% off, which passes (rev-vdW-DF2 was 29% off, and misses). The 20 prefactors of desorption were 1.5 decades off, mostly too high, which only just passes, but is no better than guessing one value for all. The 16 free-energy barriers to a first reaction on metals were 26% off, mostly too low, which misses (rev-vdW-DF2 was 26% off, mostly too low, and misses). The 14 free-energy barriers to a layer's decomposition on metals were 51% off, mostly too high, which misses, and is no better than guessing one value for all (rev-vdW-DF2 was 50% off, and misses). The worst was four times too high, in a perfect layer that left its fragments no free site, and 3 more layers gave no value. The 10 chances that a precursor reacts at a collision were 4.2 decades off, too high in 8, which misses, and is no better than guessing one value for all (rev-vdW-DF2 was 4.0 decades off, too high in 8, and misses). About half of those references are our estimates from the dose that saturates a face, whereas the calculation is for its best site. The 12 chances that H₂ or CH₄ reacts at a collision with a metal were 1.6 decades off, too high in 12, which passes (rev-vdW-DF2 was 1.0 decades off, too high in 10, and passes). The 43 full layers' densities were 27% off, which misses. On metals the outcome was right for 42 of 43 molecules that react on heating, and 18 of 27 that leave whole, which misses. Another 5 of its slowest cases hadn't ended. No rate was checked for a precursor of Mo, Ru or Hf, on a native oxide, or for any precursor on a layer. These are calculated steps on ideal slabs, and no forecast of whether or where a film grows, even where the methods agree. A rule that we built on such steps called 22 of 50 published cases of selective deposition rightly (44%), where always saying “no selectivity” gets 25."], "members": [{"member": "amorphous Al₂O₃ with 7.2 OH per nm²", "note": "Its binding on bare Si has these doubts. Scissions were searched for within a row of dimers. One across the trough between two rows is given only if a pose fell that way, and its top might be lower, as one molecule's was by 0.25 eV. Its binding on Al₂O₃ has these doubts. One of the face's protons moved to, or well towards, another atom under the bound molecule. The binding includes that, and no barrier to it was searched for.", "r²SCAN+rVV10": 0.05, "rev-vdW-DF2": -0.04, "optB88-vdW": 0.06, "HSE06-D3(BJ)": -0.03}, {"member": "amorphous HfO₂ with 6.7 OH per nm²", "note": "Its binding on bare Si has these doubts. Scissions were searched for within a row of dimers. One across the trough between two rows is given only if a pose fell that way, and its top might be lower, as one molecule's was by 0.25 eV.", "r²SCAN+rVV10": 0.0, "rev-vdW-DF2": -0.13, "optB88-vdW": -0.01, "HSE06-D3(BJ)": -0.01}, {"member": "amorphous SiO₂ with 4.1 OH per nm²", "note": "Its binding on bare Si has these doubts. Scissions were searched for within a row of dimers. One across the trough between two rows is given only if a pose fell that way, and its top might be lower, as one molecule's was by 0.25 eV.", "r²SCAN+rVV10": -0.12, "rev-vdW-DF2": -0.14, "optB88-vdW": 0.0, "HSE06-D3(BJ)": -0.2}, {"member": "amorphous Si₂N₂O with 1.7 NH₂, 3.4 OH and 3.4 NH per nm²", "note": "Its binding on bare Si has these doubts. Scissions were searched for within a row of dimers. One across the trough between two rows is given only if a pose fell that way, and its top might be lower, as one molecule's was by 0.25 eV.", "r²SCAN+rVV10": -0.19, "rev-vdW-DF2": -0.26, "optB88-vdW": -0.17, "HSE06-D3(BJ)": -0.32}, {"member": "amorphous Si₃N₄ with 4.3 NH₂ and 4.3 NH per nm²", "note": "Its binding on bare Si has these doubts. Scissions were searched for within a row of dimers. One across the trough between two rows is given only if a pose fell that way, and its top might be lower, as one molecule's was by 0.25 eV.", "r²SCAN+rVV10": -0.17, "rev-vdW-DF2": -0.25, "optB88-vdW": -0.19, "HSE06-D3(BJ)": -0.25}, {"member": "dried amorphous SiO₂, with strained, exposed Si and 1.4 free OH per nm²", "note": "Its binding on bare Si has these doubts. Scissions were searched for within a row of dimers. One across the trough between two rows is given only if a pose fell that way, and its top might be lower, as one molecule's was by 0.25 eV.", "r²SCAN+rVV10": -0.2, "rev-vdW-DF2": -0.25, "optB88-vdW": -0.12, "HSE06-D3(BJ)": -0.3}, {"member": "methylated amorphous SiO₂ (a model of SiOCH), with 2.8 Si–CH₃ and 1.4 OH per nm²", "note": "Its binding on bare Si has these doubts. Scissions were searched for within a row of dimers. One across the trough between two rows is given only if a pose fell that way, and its top might be lower, as one molecule's was by 0.25 eV.", "r²SCAN+rVV10": -0.29, "rev-vdW-DF2": -0.29, "optB88-vdW": -0.18, "HSE06-D3(BJ)": -0.37}], "agreement": {"margin": 0.05, "all methods": {"on_each_member's_sign": {"agree": 4, "disagree": 0, "too_close_to_tell": 3}, "on_each_pair's_order": {"agree": 12, "disagree": 0, "too_close_to_tell": 9}}, "rev-vdW-DF2 against r²SCAN+rVV10": {"on_each_member's_sign": {"agree": 5, "disagree": 0, "too_close_to_tell": 2}, "on_each_pair's_order": {"agree": 12, "disagree": 0, "too_close_to_tell": 9}, "mean_difference": -0.0629, "mean_absolute_difference_as_percent_of_the_mean_size": 43.1, "mean_absolute_difference_in_changes_between_members_as_percent_of_their_mean_size": 37.6}, "optB88-vdW against r²SCAN+rVV10": {"on_each_member's_sign": {"agree": 4, "disagree": 0, "too_close_to_tell": 3}, "on_each_pair's_order": {"agree": 13, "disagree": 0, "too_close_to_tell": 8}, "mean_difference": 0.0443, "mean_absolute_difference_as_percent_of_the_mean_size": 36.3, "mean_absolute_difference_in_changes_between_members_as_percent_of_their_mean_size": 49.0}, "HSE06-D3(BJ) against r²SCAN+rVV10": {"on_each_member's_sign": {"agree": 5, "disagree": 0, "too_close_to_tell": 2}, "on_each_pair's_order": {"agree": 15, "disagree": 0, "too_close_to_tell": 6}, "mean_difference": -0.08, "mean_absolute_difference_as_percent_of_the_mean_size": 54.9, "mean_absolute_difference_in_changes_between_members_as_percent_of_their_mean_size": 26.8}}}]}